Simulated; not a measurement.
{"formula": "Nb2Co2InBi", "space_group": "I-42d", "property": "orbital make-up of the electronic states", "method": {"name": "r²SCAN, with Löwdin's projections of the states", "program": "our DFT code", "known_error": "In our tests on 61 crystals, our DFT code and VASP agreed within 0.05 eV on a centre and 1 point on a share nine times in ten, but another choice of orbitals often changes a share by 10 to 60% of itself, and typically moves a centre by 0.1 eV, or by 0.3 for an early metal's d and 0.7 for a metal's p."}, "notes": ["Our DFT code projects the states on free atoms' orbitals, made orthogonal by Löwdin's method, and our own script averages over energy, so counts and shares are approximate.", "A shell's centre is the mean energy of the middle 80% of its filled states, over all its element's atoms, and its marks are the means around their 10% and 90% points. Its count includes its share of the bonds, so a formally empty shell has one too.", "Energies are from the valence-band top, and states are counted down to −12 eV, or −17 for Nb 4d, In 5s, In 5p, Bi 6s and Bi 6p. A shell may have gaps between its marks, so its centre is a mean and needn't be a level. Weight in a distant band can pull a mark far out, and the centre too.", "The shares of the highest filled and the lowest empty state are means over any states that are degenerate with them. Those within 0.3 eV can differ, since a flatter band nearby can outweigh that state.", "The rest of the states lies in shells that aren't named, such as most elements' outer s, or in no orbital, as between the atoms. Most metals' empty p shells aren't projected on, so their neighbours' counts and shares take in part of that weight.", "These states are calculated without spin–orbit coupling, which would split Bi 6p and In 5p.", "The remaining notes are on the crystal's structure and ground state.", "r²SCAN puts the magnetic metals Cr, Fe and Co too low in energy beside many of their compounds, so one that has been made can seem unstable, most of all where that element is among its competing phases.", "In an intermetallic compound, boride, carbide or silicide of a transition metal, the gap in r²SCAN can be too wide as well as too narrow."], "structure": {"cell": {"a": 5.987, "c": 11.994}, "sites": [["Nb", "8c", 0, 0, 0.2446], ["Co", "8d", 0.2515, 0.25, 0.125], ["In", "4a", 0, 0, 0], ["Bi", "4b", 0, 0, 0.5]], "relaxed_in": "r²SCAN", "starting_structure": "a calculated one from the Open Quantum Materials Database"}, "values": {"filled_shells": {"Nb 4d": {"electrons_per_atom": 4.3, "centre_eV": -1.94, "lower_mark_eV": -4.7, "upper_mark_eV": -0.5}, "Co 3d": {"electrons_per_atom": 7.9, "centre_eV": -1.51, "lower_mark_eV": -2.9, "upper_mark_eV": -0.6}, "In 5s": {"electrons_per_atom": 1.1, "centre_eV": -5.99, "lower_mark_eV": -7.1, "upper_mark_eV": -3.1}, "In 5p": {"electrons_per_atom": 2.4, "centre_eV": -2.1, "lower_mark_eV": -4.8, "upper_mark_eV": -0.4}, "Bi 6s": {"electrons_per_atom": 1.5, "centre_eV": -11.77, "lower_mark_eV": -12.2, "upper_mark_eV": -8.8}, "Bi 6p": {"electrons_per_atom": 3.5, "centre_eV": -3.59, "lower_mark_eV": -5.2, "upper_mark_eV": -0.9}}, "shares_within_0.3_eV_of_the_valence_band_top_percent": {"Co 3d": 48, "Nb 4d": 26, "In 5p": 17, "Bi 6p": 4, "the rest": 5}, "shares_within_0.3_eV_of_the_conduction_band_bottom_percent": {"Co 3d": 45, "Nb 4d": 43, "In 5p": 6, "Bi 6p": 4, "the rest": 1}, "shares_of_the_highest_filled_state_percent": {"In 5p": 46, "Co 3d": 33, "Nb 4d": 9, "Bi 6p": 8, "the rest": 5}, "shares_of_the_lowest_empty_state_percent": {"Co 3d": 56, "Nb 4d": 32, "In 5p": 7, "Bi 6p": 4, "the rest": 1}}, "ground_state": {"method": "r²SCAN", "program": "our DFT code", "energy_above_hull_meV_per_atom": 58, "magnetic_order": "none"}, "run_times": {"this_property": ["Our DFT code, r²SCAN single point with density of states (12 atoms, 6×6×6 k-mesh, 11×11×11 k-mesh for the density of states): 73 s on 16 vCPUs (Intel Xeon)."]}}